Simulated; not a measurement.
{"film": "amorphous In–Ga–Zn oxide (In:Ga:Zn = 1:2:1)", "defect": "one N in place of an O", "series": "N atoms in place of O in amorphous In–Ga–Zn oxide (In:Ga:Zn = 1:2:1), from site to site", "method": "Plane-wave PAW DFT in our DFT code, at the one k-point (¼, ¼, ¼) and at the film's own fixed lattice. r²SCAN found the structures, with the middle of a smooth cutoff at 330 eV in the searches and then at 540 eV. HSE06, DD-PBE0 and HISS are single points at those structures, at 510 eV. DD-PBE0 has 1/ε∞ = 0.287 of exact exchange, by the film's calculated ε∞, and HISS is a double range-separated hybrid. An even number of electrons was relaxed without spin, and then tested for a lower magnetic state in r²SCAN, but not in the hybrids. \"HSE06, relaxed\" is no single point, but has each structure converged again in HSE06. At each charge DFT relaxed starting structures about the site. Where a first round of those gave a form of the wanted sort, with an even number of electrons, a learned potential proposed more. The lowest form of that sort was taken, which needn't be the lowest in the cell. Where hops were searched, it then settled, step by step, into any lower minimum that it reaches with its charge kept, either over less than 0.2 eV or, if that minimum is no hop away, by a way no higher than its lowest hop. The film wasn't annealed about it. At −1 it's the ion N³⁻ at the chosen O's site, or within 2.5 Å of it. At 0 that N has one hole, and at +1 it's bonded to a neighbouring O, wherever the two then lie. A lone N with two holes, or one that is bonded to several O, wasn't searched. A single hole counts as trapped if two atoms have at least 0.45 of its spin in r²SCAN, by Hirshfeld's moments. r²SCAN tends to spread a hole, and to distort the film too little about it. It may find none where a hybrid would, and the hybrids' single points may bind one too weakly. That, or a missed form, would make the correlation energy U too low. A formation energy has the Fermi level at the same method's conduction edge, counts N from ½N₂ and O from ½O₂ at rest, and has Kumagai and Oba's correction for a charge's images. A level (q/q′) is the Fermi level at which those charges' lowest forms tie. Unless they say otherwise, levels are counted from the same method's conduction edge in the perfect cell, with its atoms at rest, so a positive one is in the band. The valence edge is that cell's highest filled level, and a level under it means that the holes would rather be in the band. Two charges' forms may lie at different places, and what is calculated from both then includes the energy of that move. The edges are from a 2×2×2 mesh through Γ. Electrons that spread over more than a quarter of the atoms are the band's, and give no value. Atoms' charges and spins, lengths and harmonic wavenumbers are r²SCAN's, the last with all but the defect's own atoms held. A free energy adds the ideal gases, those atoms' modes and an O₂'s spin states, less the chosen O's three modes for each O of the film that those atoms include or replace, and no other change in the film's vibrations or edges. To see whether the glass itself had relaxed, each of r²SCAN's forms was undone and relaxed, which can miss a gain. A form one hop away wasn't, and may include one. It's the end of a hop that was recorded, and others may end lower. In, Ga and Zn count as bonded to O, F or N within 2.65, 2.35 and 2.5 Å, and to Cl within 0.35 more. Two anions are bonded within 2.1 Å, or 2.3 with Cl. A metal's count of O leaves out an added O₂. Its bond to O is broken or made if it passes that length by 0.15 Å on both sides. Coordinates are in Å from the middle of the defect's anions, or from the O that has most of a lone hole, as are a form's distances to the chosen site and to other forms. The film's change leaves out any atom that is added or taken out, with its bonds.", "film's_making": "The film is modelled by 8 cubic, periodic and stoichiometric cells of 171 atoms, with no surface and no hydrogen of their own. A learned potential cooled each from a melt, at 10 K/ps from 1,900 to 700 K, at no pressure. r²SCAN relaxed the cells to zero pressure, though a cube keeps a shear stress of about 1 GPa, and aged them: it put a vacancy (neutral, and +2) or a proton at each O, or a hydride beside each metal atom, relaxed, undid that and relaxed again, and kept any form that was over 0.04 eV lower with no O–O or metal–metal bond. A wider search can still find lower ones. A sputtered or ALD film isn't made so, and its structure may differ.", "known_errors": "At 30 sites of ten such defects in three compositions, r²SCAN's search was repeated with up to twice the starts and other random shakes. Of their 55 forms, 51 kept their energy within 0.05 eV. The other four differed by 0.3 to 0.5 eV (20 to 35% of r²SCAN's mean gap), two each way, so a search can miss a lower form. In cells four times as large, relaxed again in r²SCAN at the lower cutoff and with no new search, 55 formation energies moved by 0.13 eV, and 39 levels by 0.12 (root mean squares; both about 9% of that gap). Those of charged added O, of two holes and of two trapped electrons moved by up to 0.5. At the same structures, 16 r²SCAN levels differed in VASP by 0.04 eV, and 47 formation energies by 0.08 (root mean squares; 3 and 6% of that gap). From each method's conduction edge, 27 two-electron levels of added O, and of N, F or Cl in an O's place, lay on average 0.60 eV higher in r²SCAN than in the RPA with G₀W₀'s edge, and 0.42 higher in HSE06 (20 and 14% of G₀W₀'s gap). DD-PBE0's and HISS's differed from the RPA's by 2 and 4% of it (root mean squares).", "lab_check": "No energy or level of this defect in an amorphous film was compared with a measurement, so those and their trends with composition are unchecked. In crystals, the enthalpies of making Zn₃N₂, GaN and InN from their metals' oxides and N₂, with O₂ given off, were compared with measured ones, at 298 K and with r²SCAN's harmonic modes. HSE06's were 8% too low (0.39 eV for each N; a root mean square), which misses our bar of 0.2 eV, DD-PBE0's 8%, r²SCAN's 6% and HISS's 3%. HSE06's changes between metals were off by 22% of the measured changes, within our bar of 50%. In crystalline ZnO, the (0/−1) level's depth under the conduction edge was compared with a measured optical threshold. HSE06's was 45% too shallow (0.95 eV), which misses our bar of 0.3 eV, r²SCAN's 72%, DD-PBE0's 30% and HISS's 27%, though a threshold can overstate a level's depth. There HSE06 puts most of the neutral form's hole on N, as is observed. The level's change between oxides is unchecked. HSE06's gap of amorphous InGaZnO₄ is 21% under measured ones, and DD-PBE0's and HISS's are 8 to 9% over.", "cell": {"atoms": "In18 Ga36 Zn18 O99", "side_Å": 13.02, "film's_density_g/cm³": 5.66}, "site": "cell 6, site 161 (InGaZn), an O that was chosen at random, apart from its cell's others", "that_O_in_the_perfect_film": {"its_metals_(and_how_many_O_each_has)": "Ga at 1.85 Å (5 O), Zn at 1.94 Å (4 O), In at 2.27 Å (5 O)", "Bader_charge_e": -1.31, "electron's_potential_energy_over_the_mean_at_O_eV": 0.33, "atoms_within_3.5_Å_of_it_xyz": "O 0.00 0.00 0.00; Ga -1.54 0.78 -0.65; Zn -0.32 -0.74 1.76; In 2.25 -0.12 -0.29; O -0.15 0.88 2.79; O -0.73 2.14 -1.95; Ga -0.56 2.35 1.84; O -1.88 2.37 0.42; O 1.99 -1.91 -1.32; O 2.14 1.42 -1.67; O 2.66 -0.13 1.77; O -2.37 0.06 -2.22; O 0.88 -2.19 2.27; Ga 0.72 1.41 -2.90; O -3.42 0.20 0.20; O -2.03 -1.45 2.40"}, "cell's_gap_eV": {"r²SCAN": 1.63, "HSE06": 2.75, "DD-PBE0": 3.81, "HISS": 3.72, "HSE06, relaxed": 2.82}, "calculated_static_permittivity_in_the_correction": 12.2, "charges": [{"charge": "+1", "starting_structures": "33, of which 1 shared their charge with a band, or had no bond to hold it", "it_is": "N bonded to an O", "bonds": ["O–N at 1.547 Å"], "its_anions": [{"atom": "O", "its_metals_(and_how_many_O_each_has)": "Ga at 1.83 Å (5 O), Zn at 2.04 Å (3 O)", "Bader_charge_e": -0.92}, {"atom": "N", "its_metals_(and_how_many_O_each_has)": "Zn at 1.92 Å (3 O), Ga at 1.96 Å (4 O), In at 2.35 Å (4 O)", "Bader_charge_e": -0.9}], "from_the_chosen_site_Å": 1.13, "film's_change": {"furthest_move": "O by 1.13 Å", "move_over_0.5_Å": "2 O", "bonds_broken": "1 In–O and 2 Zn–O", "bonds_made": "2 Zn–O"}, "atoms_within_3.5_Å_xyz": "O 0.08 0.30 0.71; N -0.08 -0.30 -0.71; Zn -0.52 -1.64 0.59; Ga -0.26 2.09 0.87; Ga -1.71 0.48 -1.44; In 2.19 -0.59 -1.23; O 2.73 -0.68 0.80; O -1.83 2.26 -0.29; O 0.82 -2.73 1.37; O -2.21 -1.97 1.39; O 0.65 3.28 -0.20; O 1.83 2.21 1.82; O -0.91 1.72 -2.81; O 2.01 0.97 -2.59", "its_own_atoms'_wavenumbers_cm⁻¹": [802, 618, 521, 501, 276, 204], "highest_filled_Kohn–Sham_level,_where_it's_over_the_valence_edge_and_lies_at_the_defect,_from_the_conduction_edge_eV": {"r²SCAN": -1.47, "HSE06": -2.51, "DD-PBE0": -3.56, "HISS": -3.42, "HSE06, relaxed": -2.49}, "formation_energy_eV": {"r²SCAN": 5.73, "HSE06": 5.93, "DD-PBE0": 6.45, "HISS": 6.68, "HSE06, relaxed": 5.96}, "of_which_the_images'_correction_in_r²SCAN_eV": 0.12, "to_add_for_a_free_energy_eV": {"against": "1 bar of N₂ and 0.2 bar of O₂", "100 °C": -0.04}}, {"charge": "0", "starting_structures": "7, of which 1 shared their charge with a band, or had no bond to hold it", "its_anions": [{"atom": "N", "its_metals_(and_how_many_O_each_has)": "Ga at 1.92 Å (4 O), Zn at 1.94 Å (3 O), In at 2.31 Å (4 O)", "Bader_charge_e": -1.14, "spin": 0.81}], "atoms_with_at_least_0.1_of_the_hole's_spin": [{"atom": "N", "its_metals_(and_how_many_O_each_has)": "Ga at 1.92 Å (4 O), Zn at 1.94 Å (3 O), In at 2.31 Å (4 O)", "Bader_charge_e": -1.14, "spin": 0.81, "is_the_defect's_own_atom": true}], "from_the_chosen_site_Å": 0.08, "film's_change": {"furthest_move": "In by 0.07 Å"}, "atoms_within_3.5_Å_xyz": "N 0.00 0.00 0.00; Ga -1.60 0.84 -0.64; Zn -0.35 -0.69 1.77; In 2.29 -0.06 -0.27; O -0.19 0.94 2.80; O 1.98 -1.85 -1.31; O -0.77 2.23 -1.94; O 2.14 1.50 -1.66; O -1.91 2.42 0.44; Ga -0.61 2.43 1.88; O 2.68 -0.06 1.81; O 0.86 -2.10 2.37; Ga 0.69 1.48 -2.86; O -2.44 0.14 -2.22; O -2.06 -1.39 2.45; O -3.47 0.28 0.22", "formation_energy_eV": {"r²SCAN": 4.3, "HSE06": 4.39, "DD-PBE0": 4.39, "HISS": 4.44, "HSE06, relaxed": 4.38}}, {"charge": "−1", "starting_structures": "25", "it_is": "a nitride ion", "its_anions": [{"atom": "N", "its_metals_(and_how_many_O_each_has)": "Ga at 1.85 Å (4 O), Zn at 1.94 Å (3 O), In at 2.11 Å (3 O), Ga at 2.14 Å (4 O)", "Bader_charge_e": -1.58}], "from_the_chosen_site_Å": 0.58, "film's_change": {"furthest_move": "In by 0.42 Å", "bonds_broken": "1 In–O"}, "atoms_within_3.5_Å_xyz": "N 0.00 0.00 0.00; Ga -1.50 0.42 -1.00; Zn -0.23 -1.15 1.54; In 1.99 -0.45 -0.56; Ga -0.31 1.66 1.33; O 0.15 0.42 2.64; O -1.88 2.09 -0.01; O -0.63 1.78 -2.36; O 0.68 2.99 0.42; O 2.27 0.99 -2.06; O 2.86 -0.55 1.38; O -3.32 -0.19 -0.19; O 1.03 -2.62 1.89; O -1.94 -1.88 2.09; O -2.25 -0.33 -2.60; O 2.06 -2.26 -1.64", "its_own_atoms'_wavenumbers_cm⁻¹": [748, 576, 374], "highest_filled_Kohn–Sham_level,_where_it's_over_the_valence_edge_and_lies_at_the_defect,_from_the_conduction_edge_eV": {"r²SCAN": -1.03, "HSE06": -2.06, "DD-PBE0": -3.09, "HISS": -2.88, "HSE06, relaxed": -2.17}, "formation_energy_eV": {"r²SCAN": 4.02, "HSE06": 3.79, "DD-PBE0": 3.39, "HISS": 3.67, "HSE06, relaxed": 3.74}, "of_which_the_images'_correction_in_r²SCAN_eV": 0.12, "to_add_for_a_free_energy_eV": {"against": "1 bar of N₂ and 0.2 bar of O₂", "100 °C": -0.04}}], "between_the_charges'_forms_in_r²SCAN_Å": {"+1 and 0": 1.2, "+1 and −1": 0.7, "0 and −1": 0.7}, "levels_from_the_conduction_edge_eV": {"(+1/−1)": {"r²SCAN": -0.85, "HSE06": -1.07, "DD-PBE0": -1.53, "HISS": -1.5, "HSE06, relaxed": -1.11}, "(+1/0)": {"r²SCAN": -1.42, "HSE06": -1.55, "DD-PBE0": -2.06, "HISS": -2.24, "HSE06, relaxed": -1.58}, "(0/−1)": {"r²SCAN": -0.29, "HSE06": -0.59, "DD-PBE0": -1.0, "HISS": -0.77, "HSE06, relaxed": -0.64}}, "those_levels_over_the_valence_edge_eV": {"(+1/−1)": {"r²SCAN": 0.78, "HSE06": 1.68, "DD-PBE0": 2.28, "HISS": 2.21, "HSE06, relaxed": 1.71}, "(+1/0)": {"r²SCAN": 0.21, "HSE06": 1.2, "DD-PBE0": 1.75, "HISS": 1.48, "HSE06, relaxed": 1.24}, "(0/−1)": {"r²SCAN": 1.35, "HSE06": 2.15, "DD-PBE0": 2.81, "HISS": 2.95, "HSE06, relaxed": 2.18}}, "correlation_energy_U,_the_second_electron's_level_less_the_first's_eV": {"r²SCAN": 1.14, "HSE06": 0.95, "DD-PBE0": 1.06, "HISS": 1.47, "HSE06, relaxed": 0.94}, "stablest_of_these_charges_at_the_conduction_edge,_before_any_hop": {"r²SCAN": "−1", "HSE06": "−1", "DD-PBE0": "−1", "HISS": "−1", "HSE06, relaxed": "−1"}, "those_methods_agree_on_it": true, "formation_energy_of_this_site's_bare_vacancy,_before_any_settling_elsewhere,_by_charge_eV": {"+2": {"r²SCAN": 4.29, "HSE06": 4.54, "DD-PBE0": 5.47, "HISS": 5.52, "HSE06, relaxed": 4.62}, "0": {"r²SCAN": 3.55, "HSE06": 3.39, "DD-PBE0": 3.45, "HISS": 3.75, "HSE06, relaxed": 3.39}}, "energy_of_filling_it_from_½N₂,_with_electrons_at_the_conduction_edge_eV": {"from charge 0 to −1": {"r²SCAN": 0.47, "HSE06": 0.41, "DD-PBE0": -0.07, "HISS": -0.07, "HSE06, relaxed": 0.35}, "from charge +2 to −1": {"r²SCAN": -0.27, "HSE06": -0.75, "DD-PBE0": -2.08, "HISS": -1.85, "HSE06, relaxed": -0.88}}, "note_on_the_runs": "A run of rough relaxations has up to four, with the time of all and the steps of the longest.", "run_times": ["rough r²SCAN relaxations of a search, in our DFT code, 32 runs (171 atoms): 77 to 1,961 s each on 4 vCPUs (AMD EPYC, Intel Xeon).", "relaxations with a learned potential, and not DFT, 2 runs (171 atoms): 4 to 6 s each on one shared H100.", "r²SCAN relaxation and single point, in our DFT code, 4 runs (171 atoms): 286 to 906 s each on 8 vCPUs (AMD EPYC, Intel Xeon).", "single points in HSE06, DD-PBE0, HISS, with the search for lower states, in our DFT code, 3 runs (171 atoms): 55 to 141 s each on one H100.", "HSE06 relaxation and single point, in our DFT code, 3 runs (171 atoms): 28 to 58 s each on one H100.", "r²SCAN force constants by finite differences, in our DFT code, 3 runs (171 atoms): 363 to 662 s each on 8 vCPUs (AMD EPYC, Intel Xeon).", "the molecule N₂ in each method, with its modes, in our DFT code (2 atoms): 206 s on 8 vCPUs (AMD EPYC).", "the molecule O₂ in each method, in our DFT code (2 atoms): 88 s on one H200.", "rough r²SCAN relaxations of a search, in our DFT code (171 atoms): 49 s on 8 vCPUs (AMD EPYC).", "single points in HSE06, DD-PBE0, HISS, with the search for lower states, in our DFT code (171 atoms): 40 s on one H200.", "HSE06 relaxation and single point, in our DFT code (171 atoms): 26 s on one H200.", "single points in r²SCAN, HSE06, DD-PBE0, HISS, with the search for lower states, in our DFT code (171 atoms): 139 s on one H200.", "single points in HSE06, with the search for lower states, in our DFT code (171 atoms): 38 s on one H200."]}